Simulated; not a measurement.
{"formula": "CaNi2As2", "space_group": "P-3m1", "property": "band gap", "method": {"name": "HSE06, without phonons or spin–orbit coupling", "program": "dft", "known_error": "In our tests HSE06 closed several narrow gaps, of up to 0.3 eV, and an optical one of 0.75 eV. A zero can also be false where the real crystal has a lower symmetry."}, "caution": "The crystal's structure or ground state is in some doubt; see the notes after the results.", "structure": {"cell": {"a": 3.926, "c": 6.693}, "sites": [["Ca", "1a", 0, 0, 0], ["Ni", "2d", "1/3", "2/3", 0.3728], ["As", "2d", "1/3", "2/3", 0.7139]], "relaxed_in": "r²SCAN", "starting_structure": "a calculated one from the Alexandria database"}, "values": {"band_gap_eV": 0.0}, "measured": ["Measured on CaNi2As2 (I4/mmm): band gap 0 eV (a metal, no gap)."], "ground_state": {"method": "r²SCAN", "program": "dft", "energy_above_hull_meV_per_atom": 53, "band_gap_eV": 0.0, "magnetic_order": "none"}, "notes_on_the_results": {"notes": ["The remaining notes are on the crystal's structure and ground state.", "The crystal lies 53 meV per atom above another structure of this formula, one from the Materials Project in space group I4/mmm."]}, "run_times": {"this_property": ["HSE06 single point with band energies (5 atoms, 196 k-points, bands at 5 k-points): 34 s on 16 vCPUs (Intel Xeon)."]}}